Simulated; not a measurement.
{"material": "amorphous Sn₆₄Zr₃₀Zn₆ oxide", "nominal_atomic_percent": {"O": 65.99, "Sn": 21.77, "Zn": 2.04, "Zr": 10.2}, "how_its_cells_were_made": "The learned potential PET-MAD-S 1.6 cooled 6 melts of about 98 atoms (starting temperature 3500 to 4200 K) at 82 to 230 K/ps, with its pressure corrected to DFT's, to 45% of their starting temperature, and then to 300 K in a few ps. VASP, in r²SCAN+rVV10 without spin, then relaxed each glass's atoms and volume at 0 K. Springs kept the hot anions from pairing. So fast a quench leaves more disorder than a real glass has, and the composition may really crystallise or unmix.", "cell": "Number 5 of 6. One cell's values scatter about the glass's.", "atoms_in_the_cell": {"O": 64, "Sn": 21, "Zn": 2, "Zr": 10}, "structure": {"method": "A learned potential's quench, last relaxed in r²SCAN+rVV10 by our DFT code.", "cubic_cell_side_angstrom": 10.653, "positions_angstrom": {"O": [[1.23, 3.43, 1.4], [4.18, 8.13, 9.68], [5.61, 10.54, 8.22], [1.92, 9.98, 0.63], [5.05, 7.72, 4.49], [2.76, 1.2, 5.1], [5.55, 10.58, 5.64], [9.52, 6.98, 4.59], [6.08, 8.59, 2.19], [3.84, 5.55, 3.58], [4.59, 0.4, 0.19], [4.39, 3.18, 1.82], [8.53, 0.62, 6.75], [5.93, 0.71, 2.6], [1.52, 5.17, 8.81], [6.76, 5.59, 3.1], [1.9, 7.05, 10.45], [9.7, 1.73, 2.27], [1.79, 2.98, 7.01], [10.41, 6.37, 7.49], [0.48, 10.03, 5.72], [10.38, 2.23, 5.09], [4.78, 2.68, 4.36], [10.62, 0.98, 10.5], [7.13, 3.43, 1.8], [1.53, 1.07, 2.84], [2.44, 1.84, 9.63], [4.58, 2.61, 7.26], [6.61, 8.5, 10.36], [8.59, 8.39, 6.78], [9.49, 4.45, 6.06], [7.54, 9.35, 4.58], [3.64, 8.05, 1.79], [1.68, 5.22, 5.58], [7.37, 5.7, 7.55], [6.93, 3.99, 5.64], [6.01, 8.07, 7.5], [7.74, 2.8, 7.77], [8.71, 7.37, 9.4], [0.18, 0.78, 7.97], [10.1, 5.41, 0.18], [10.33, 3.28, 8.85], [10.5, 8.41, 0.4], [0.69, 9.17, 2.91], [8.73, 10.09, 9.08], [3.23, 7.03, 7.58], [5.64, 2.96, 9.53], [2.31, 3.42, 3.68], [3.37, 8.94, 5.95], [3.74, 10.18, 3.32], [4.42, 4.98, 6.24], [4.67, 5.8, 0.99], [7.71, 2.21, 4.0], [1.87, 7.58, 4.53], [10.03, 4.62, 3.17], [3.03, 10.5, 8.27], [7.89, 1.58, 0.01], [5.27, 5.46, 8.95], [3.03, 4.4, 10.56], [8.73, 10.11, 1.75], [1.47, 6.18, 2.27], [8.57, 7.33, 1.79], [7.21, 5.44, 0.02], [0.68, 8.83, 8.58]], "Sn": [[8.55, 8.86, 0.14], [4.18, 8.95, 7.8], [8.5, 2.57, 5.83], [5.17, 6.81, 2.71], [0.49, 4.46, 7.21], [4.87, 9.19, 0.61], [0.17, 0.1, 1.65], [0.58, 6.07, 4.08], [0.39, 2.81, 3.25], [1.65, 8.09, 1.46], [8.77, 6.4, 6.36], [10.0, 9.67, 7.34], [6.34, 3.72, 3.75], [1.42, 10.65, 9.42], [2.88, 4.62, 1.98], [6.01, 4.04, 7.5], [5.69, 9.72, 3.87], [1.29, 3.42, 10.07], [7.73, 1.37, 2.0], [6.76, 6.88, 9.1], [5.69, 4.12, 0.43]], "Zn": [[1.05, 1.31, 6.24], [8.6, 8.39, 3.39]], "Zr": [[2.09, 9.73, 4.59], [3.31, 3.34, 5.71], [3.36, 6.16, 9.42], [3.64, 1.54, 3.08], [3.5, 6.78, 5.54], [0.07, 6.86, 9.51], [4.44, 1.35, 9.02], [6.97, 9.86, 6.73], [8.67, 5.4, 1.51], [8.95, 1.56, 9.06]]}}, "density": {"method": "The volume that VASP's r²SCAN+rVV10 gave after the learned potential's quench.", "known_error": "It was 4% from the measured density (root mean square) in 45 oxide glasses and dense films.", "g_per_cm3": 6.26}, "thermal_conductivity": {"method": "Calculated by the harmonic theory of Allen and Feldman, in r²SCAN+rVV10 without spin, by our plane-wave PAW DFT code. That relaxed the cell's atoms again at its volume, to 0.003 eV/Å, and found its force constants by perturbation theory, at 500 eV and Γ. They were interpolated to 4×4×4 wavevectors, with the long-ranged forces of the Born charges. A mode's diffusivity sums its couplings to the others by the heat flux, and we gave that sum's delta function a Gaussian's standard deviation of 1.1 meV, which is four spacings of the lower half of the modes. The modes have Bose–Einstein statistics, and the structure is frozen at every temperature. Anharmonicity, the long free paths of sound waves, any electrons' heat and a film's interfaces are left out.", "known_error": "It usually reads low, and it failed its check on films. For about 55 bulk oxide glasses at room temperature, it gave a median 0.8 of the measured value, and 0.65 to 1.1 for eight in ten. About a quarter of those were measured as diffusivities, which we multiplied by our own heat capacities. For 19 oxide and nitride films the median was 0.8 too, but that range was 0.5 to 1.6, and it predicted the changes between one laboratory's films no better than assuming none. In–Zn and In–Ga–Zn oxides read 0.45 to 0.75, and no oxide of Hf or Zr could be checked. Other temperatures are nearly unchecked, and the cold values can be much lower still, as Si₃N₄'s was at 100 K.", "at_300_k_w_per_m_k": 0.898, "along_x_y_and_z_at_300_k_w_per_m_k": [0.864, 0.905, 0.926], "by_temperature_w_per_m_k": {"100 K": 0.455, "150 K": 0.628, "200 K": 0.751, "250 K": 0.837, "300 K": 0.898, "400 K": 0.974, "500 K": 1.02, "600 K": 1.04}}, "dielectric_response": {"method": "Perturbation theory in r²SCAN+rVV10 by our DFT code, on a shifted 2×2×2 mesh, with the ions' part from the harmonic modes at Γ. One soft mode can dominate that part in a cell.", "known_error": "These weren't themselves checked against measurements. In 356 oxide cells both constants were a median 2% above those of a method in VASP, whose static constant erred by about 25% against measured oxides. That one was 1.6 to 1.8 times too high for five of nine films with much La or Zr, and only 0.4 to 0.6 of the four highest measured constants, those of Nb₂O₅, SrTa₂O₆, LaLuO₃ and a bismuth borate.", "electronic_dielectric_constant": 4.4, "static_dielectric_constant": 16.8, "mean_born_charges_e": {"O": -2.24, "Sn": 4.2, "Zn": 2.31, "Zr": 5.09}}, "notes_on_the_results": {"remarks": ["1 of the 6 melts showed Bragg peaks at first, and ended amorphous only when cooled again, faster."]}, "run_times": ["r²SCAN+rVV10 relaxation, perturbation theory with a field and Allen–Feldman sums in our DFT code (97 atoms): 619 s on 16 vCPUs (AMD EPYC)."]}